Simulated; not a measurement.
{"material": "HfO2 with Ca on 6.25% of the cation sites and W on 6.25% of the cation sites, stress-free", "wanted": "its permittivity, stiffness and piezoelectric constants", "series": ["Fluorite oxides with 2 Ca on cation sites and 2 W on cation sites, in a cell of 32 formula units, stress-free: the host changes", "HfO2 with 2 X on cation sites and 2 W on cation sites, in a cell of 32 formula units, stress-free: the element X changes", "HfO2 with n Ca on cation sites and n W on cation sites, in a cell of 32 formula units, stress-free: the number n changes"], "method": "Plane-wave PAW DFT in our DFT code, at 0 K, in a neutral periodic cell of 32 formula units, Hf28Ca2W2O64, with a smooth cutoff centred at 570 eV (510 in HSE06). Structures were searched with the learned potential PET-MAD, and relaxed on the forces of r²SCAN+rVV10. The cations are in one fixed quasi-random arrangement. The search for the tetragonal phase leans against forms in which Hf and Zr lose their eighth bond, so such a form can lie lower. The cell's edges are relaxed and its angles held, but for the monoclinic one. Values in r²SCAN, PBEsol, LDA and HSE06 are each relaxed again in that functional, on its own lattice. Gaps are between the last filled and the first empty level on four k-points that include Γ, after a search for lower electronic states. Optical permittivities and Born charges are by perturbation theory, on k-points that our DFT code refines. The ions' harmonic response, the stiffness and the Berry phases are by finite differences on the k-point (¼, ¼, ¼), and in HSE06 on those four points.", "definitions": "Permittivities are relative and at fixed strain, stiffnesses are at fixed field, and piezoelectric constants are the proper ones. All are those of one domain, with no part from moving walls, hopping defects or a change of phase. Axes 1, 2 and 3 are x, y and z, which lie along or near each cell's a, b and c. In the polar phase a is the long axis, and c points along the polarisation as counted from the fluorite structure. The tetragonal phase has a cell like the fluorite's, and its fourfold axis is that of its largest shift, which is usually a. d33f is along c, with the plane across it clamped. A mean is a third of the trace. The effective polar frequency is that at which one vibration with all the Born charges' strength would give the ions' part of the permittivity. The shifts are means along axis 3, for a field or a strain along it, and linearity is tested only there. Coordinations are Hoppe's effective ones.", "known_errors": ["Mean errors of r²SCAN+rVV10 against measurements at room temperature, with marks that were set beforehand: monoclinic and polar fluorites' static permittivity, 17% on 4 values (mark 25%); bulk yttria-stabilised zirconia's static permittivity, 21% on 4 values (mark 20%) and 44% on 1 change with doping, which misses; doped tetragonal and cubic films' static permittivity, 41% on 6 values (mark 25%), which misses; yttria-stabilised zirconia's optical permittivity, 9% on 1 value (mark 10%).", "For HfO2 and its alloys alone, the sizes were off by these amounts: static permittivity −31 to +145% (8 values).", "For ZrO2 and its alloys alone, the sizes were off by these amounts: static permittivity −11 to +27% (6 values); optical permittivity +9% (1 value).", "Laboratories differ by up to about half on these permittivities. Stiffnesses, piezoelectric constants, strained films and uncompensated vacancies weren't checked against measurements.", "Against denser k-meshes, in one or two doped cells, the semilocal permittivities, stiffnesses and e33 moved by 0.2% at most, and the shears' e by under 2%, but the one k-point splits tetragonal HfO2's two equal principal values by up to 6%.", "In 16 polar cells VASP, along our DFT code's patterns of shifts, differed on average by 2.9% in the ions' part of ε33, 3.7% in e33 and 0.6% in C33.", "In 3 doped hafnias, the standard deviation between two or three quasi-random arrangements was 0 to 2% in the monoclinic phase's mean static permittivity, 1 to 5% in the polar one's, 18 to 39% in the tetragonal one's and 7 to 43% in e33.", "In 5 doped zirconias, the standard deviation between two or three quasi-random arrangements was 0 to 1% in the monoclinic phase's mean static permittivity, 1 to 10% in the polar one's, 2 to 7% in the tetragonal one's and 3 to 32% in e33."], "doubts": ["Some of these results are doubtful; see the notes after them."], "phases": {"polar orthorhombic (Pca2₁)": {"mean_static_permittivity": {"r²SCAN+rVV10": 22.4, "r²SCAN": 23.4, "PBEsol": 23.9, "LDA": 22.4, "HSE06": 22.7}, "static_permittivity_11_22_33": {"r²SCAN+rVV10": [19.8, 24.4, 23.0], "r²SCAN": [20.3, 25.7, 24.1], "PBEsol": [21.1, 26.4, 24.0], "LDA": [20.1, 24.8, 22.2], "HSE06": [19.4, 24.8, 23.8]}, "mean_optical_permittivity": {"r²SCAN+rVV10": 4.83, "r²SCAN": 4.79, "PBEsol": 5.25, "LDA": 5.29, "HSE06": 4.47}, "e33_C_per_m2": {"r²SCAN+rVV10": -1.46, "r²SCAN": -1.39, "PBEsol": -1.38, "LDA": -1.48, "HSE06": -1.42}, "e31_C_per_m2": {"r²SCAN+rVV10": -1.89, "r²SCAN": -2.31, "PBEsol": -1.84, "LDA": -1.44, "HSE06": -2.47}, "e32_C_per_m2": {"r²SCAN+rVV10": -1.49, "r²SCAN": -1.57, "PBEsol": -1.43, "LDA": -1.34, "HSE06": -1.57}, "e15_C_per_m2": {"r²SCAN+rVV10": -0.25, "r²SCAN": -0.34, "PBEsol": -0.24, "LDA": -0.15, "HSE06": -0.37}, "e24_C_per_m2": {"r²SCAN+rVV10": 0.66, "r²SCAN": 0.63, "PBEsol": 0.69, "LDA": 0.72, "HSE06": 0.54}, "d33_pm_per_V": {"r²SCAN+rVV10": -2.2, "r²SCAN": -1.7, "PBEsol": -2.1, "LDA": -2.7, "HSE06": -1.7}, "d31_pm_per_V": {"r²SCAN+rVV10": -3.9, "r²SCAN": -5.9, "PBEsol": -4.0, "LDA": -2.1, "HSE06": -6.9}, "d32_pm_per_V": {"r²SCAN+rVV10": -1.7, "r²SCAN": -1.6, "PBEsol": -1.7, "LDA": -1.6, "HSE06": -1.4}, "d15_pm_per_V": {"r²SCAN+rVV10": -2.8, "r²SCAN": -4.1, "PBEsol": -2.9, "LDA": -1.6, "HSE06": -4.7}, "d24_pm_per_V": {"r²SCAN+rVV10": 7.2, "r²SCAN": 7.1, "PBEsol": 8.1, "LDA": 8.0, "HSE06": 5.9}, "d33f_pm_per_V": {"r²SCAN+rVV10": -3.89, "r²SCAN": -3.7, "PBEsol": -3.82, "LDA": -3.96, "HSE06": -3.74}, "C11_C22_C33_GPa": {"r²SCAN+rVV10": [366, 390, 380], "r²SCAN": [332, 384, 381], "PBEsol": [350, 372, 364], "LDA": [396, 394, 379], "HSE06": [314, 387, 385]}, "C23_C13_C12_GPa": {"r²SCAN+rVV10": [127, 108, 140], "r²SCAN": [123, 96, 124], "PBEsol": [124, 108, 136], "LDA": [134, 127, 159], "HSE06": [122, 88, 116]}, "C44_C55_C66_GPa": {"r²SCAN+rVV10": [91, 90, 129], "r²SCAN": [89, 82, 122], "PBEsol": [84, 83, 121], "LDA": [90, 93, 132], "HSE06": [90, 78, 119]}, "Hill_bulk_and_shear_moduli_GPa": {"r²SCAN+rVV10": [209, 111], "r²SCAN": [197, 107], "PBEsol": [202, 104], "LDA": [223, 111], "HSE06": [191, 106]}, "gap_eV": {"r²SCAN+rVV10": 2.88, "r²SCAN": 2.92, "PBEsol": 2.53, "LDA": 2.5, "HSE06": 4.11}, "lattice_constants_A": {"r²SCAN+rVV10": [5.235, 5.027, 5.056], "r²SCAN": [5.253, 5.041, 5.072], "PBEsol": [5.232, 5.027, 5.055], "LDA": [5.183, 4.986, 5.009], "HSE06": [5.254, 5.044, 5.074]}, "what_explains_them_in_r²SCAN+rVV10": {"volume_per_cation_site_A3": 33.26, "density_g_per_cm3": 10.093, "by_element": {"Ca": {"coordination": 6.7, "bond_A": 2.29, "bader_charge_e": 1.58, "mean_born_charge_e": 2.57, "shift_against_O_pm_per_MV_per_cm": 0.73, "shift_against_O_pm_per_percent_of_strain": -1.61}, "Hf": {"coordination": 6.7, "bond_A": 2.128, "bader_charge_e": 2.73, "mean_born_charge_e": 5.23, "shift_against_O_pm_per_MV_per_cm": 0.75, "shift_against_O_pm_per_percent_of_strain": -1.03}, "W": {"coordination": 6.3, "bond_A": 1.972, "bader_charge_e": 3.14, "mean_born_charge_e": 6.62, "shift_against_O_pm_per_MV_per_cm": 0.65, "shift_against_O_pm_per_percent_of_strain": -1.04}, "O": {"coordination": 3.3, "bond_A": 2.115, "bader_charge_e": -1.34, "mean_born_charge_e": -2.58}}, "largest_shear_stress_that_the_held_shape_leaves_GPa": 0.5, "anions'_mean_polar_shift_A": 0.282, "effective_polar_frequency_per_cm": 301, "ions'_part_of_the_permittivity_33": {"linear": 18.2, "between fields of ±1 MV/cm": 18.2}, "with_the_ions_clamped": {"e33_C_per_m2": 0.61, "C33_GPa": 449}, "ions'_part_of_e33_C_per_m2": {"linear": -2.07, "between strains of ±0.5%": -2.07}}}, "tetragonal (P4₂/nmc)": {"mean_static_permittivity": {"r²SCAN+rVV10": 46.0, "r²SCAN": 59.2, "PBEsol": 56.7, "LDA": 31.7, "HSE06": 49.6}, "static_permittivity's_principal_values": {"r²SCAN+rVV10": [20.9, 46.7, 70.6], "r²SCAN": [20.4, 48.9, 108.3], "PBEsol": [23.1, 53.0, 93.9], "LDA": [24.8, 30.8, 39.4], "HSE06": [20.2, 43.8, 85.0]}, "mean_optical_permittivity": {"r²SCAN+rVV10": 4.76, "r²SCAN": 4.7, "PBEsol": 5.18, "LDA": 5.25, "HSE06": 4.4}, "Hill_bulk_and_shear_moduli_GPa": {"r²SCAN+rVV10": [145, 40]}, "gap_eV": {"r²SCAN+rVV10": 3.2, "r²SCAN": 3.34, "PBEsol": 2.84, "LDA": 2.61, "HSE06": 4.54}, "lattice_constants_A": {"r²SCAN+rVV10": [5.23, 5.068, 5.07], "r²SCAN": [5.289, 5.076, 5.087], "PBEsol": [5.225, 5.066, 5.07], "LDA": [5.096, 5.055, 5.029], "HSE06": [5.291, 5.077, 5.088]}, "share_of_Hf_and_Zr_with_eight_bonds_of_those_that_vacancies_allow": {"r²SCAN+rVV10": 0.54, "r²SCAN": 0.36, "PBEsol": 0.54, "LDA": 0.46, "HSE06": 0.36}, "what_explains_them_in_r²SCAN+rVV10": {"volume_per_cation_site_A3": 33.59, "density_g_per_cm3": 9.993, "by_element": {"Ca": {"coordination": 7.4, "bond_A": 2.35, "bader_charge_e": 1.59, "mean_born_charge_e": 2.53, "shift_against_O_pm_per_MV_per_cm": 4.42}, "Hf": {"coordination": 6.5, "bond_A": 2.126, "bader_charge_e": 2.74, "mean_born_charge_e": 5.28, "shift_against_O_pm_per_MV_per_cm": 4.09}, "W": {"coordination": 5.1, "bond_A": 1.875, "bader_charge_e": 3.14, "mean_born_charge_e": 6.76, "shift_against_O_pm_per_MV_per_cm": 0.89}, "O": {"coordination": 3.1, "bond_A": 2.103, "bader_charge_e": -1.35, "mean_born_charge_e": -2.6}}, "largest_shear_stress_that_the_held_shape_leaves_GPa": 0.8, "anions'_mean_tetragonal_shift_along_a_b_c_A": [0.3, 0.08, 0.01], "effective_polar_frequency_per_cm": 196, "ions'_part_of_the_permittivity_33": {"linear": 65.7, "between fields of ±1 MV/cm": 88.0}}}, "monoclinic (P2₁/c)": {"mean_static_permittivity": {"r²SCAN+rVV10": 18.5, "r²SCAN": 19.1, "PBEsol": 19.6, "LDA": 18.5, "HSE06": 18.6}, "static_permittivity's_principal_values": {"r²SCAN+rVV10": [15.1, 19.7, 20.9], "r²SCAN": [15.5, 20.2, 21.5], "PBEsol": [15.9, 20.6, 22.2], "LDA": [15.1, 19.5, 21.1], "HSE06": [15.2, 19.5, 21.0]}, "mean_optical_permittivity": {"r²SCAN+rVV10": 4.69, "r²SCAN": 4.65, "PBEsol": 5.08, "LDA": 5.13, "HSE06": 4.33}, "Hill_bulk_and_shear_moduli_GPa": {"r²SCAN+rVV10": [173, 96]}, "gap_eV": {"r²SCAN+rVV10": 2.81, "r²SCAN": 2.79, "PBEsol": 2.44, "LDA": 2.44, "HSE06": 3.93}, "lattice_constants_A": {"r²SCAN+rVV10": [5.256, 5.097, 5.193], "r²SCAN": [5.297, 5.122, 5.188], "PBEsol": [5.269, 5.105, 5.184], "LDA": [5.208, 5.055, 5.149], "HSE06": [5.309, 5.135, 5.178]}, "what_explains_them_in_r²SCAN+rVV10": {"angles_deg": [90.0, 90.0, 99.2], "volume_per_cation_site_A3": 34.33, "density_g_per_cm3": 9.778, "by_element": {"Ca": {"coordination": 6.7, "bond_A": 2.277, "bader_charge_e": 1.57, "mean_born_charge_e": 2.55, "shift_against_O_pm_per_MV_per_cm": 0.43}, "Hf": {"coordination": 6.6, "bond_A": 2.123, "bader_charge_e": 2.72, "mean_born_charge_e": 5.17, "shift_against_O_pm_per_MV_per_cm": 0.54}, "W": {"coordination": 6.3, "bond_A": 1.972, "bader_charge_e": 3.14, "mean_born_charge_e": 6.76, "shift_against_O_pm_per_MV_per_cm": 0.6}, "O": {"coordination": 3.3, "bond_A": 2.115, "bader_charge_e": -1.34, "mean_born_charge_e": -2.55}}, "largest_shear_stress_that_the_held_shape_leaves_GPa": 1.1, "effective_polar_frequency_per_cm": 335, "ions'_part_of_the_permittivity_33": {"linear": 14.8, "between fields of ±1 MV/cm": 14.8}}}}, "changes": {"from": "HfO2, stress-free", "the polar phase's mean static permittivity": {"r²SCAN+rVV10": 1.5, "r²SCAN": 1.8, "PBEsol": 1.6, "LDA": 1.3, "HSE06": 1.9, "methods_agree_on_the_sign": "yes"}, "the polar phase's e33, in C/m²": {"r²SCAN+rVV10": -0.06, "r²SCAN": -0.12, "PBEsol": -0.04, "LDA": -0.01, "HSE06": -0.12, "methods_agree_on_the_sign": "too close to tell"}, "the polar phase's d33 with its plane clamped, in pm/V": {"r²SCAN+rVV10": -0.47, "r²SCAN": -0.6, "PBEsol": -0.4, "LDA": -0.32, "HSE06": -0.63, "methods_agree_on_the_sign": "yes"}, "the tetragonal phase's mean static permittivity": {"r²SCAN+rVV10": -33.6, "r²SCAN": -62.9, "PBEsol": -28.7, "LDA": -24.5, "HSE06": -31.7, "methods_agree_on_the_sign": "yes"}, "the monoclinic phase's mean static permittivity": {"r²SCAN+rVV10": 1.2, "r²SCAN": 1.5, "PBEsol": 1.4, "LDA": 1.0, "HSE06": 1.6, "methods_agree_on_the_sign": "yes"}}, "r²SCAN+rVV10_structure_of_the_polar_phase": {"cell_A": [[10.47, 0.0, 0.0], [0.0, 10.055, 0.0], [0.0, 0.0, 10.111]], "fractional_positions": {"Ca": "0.9868 0.9918 0.9977; 0.4852 0.4976 0.5001", "Hf": "0.9818 0.9908 0.5006; 0.0161 0.7592 0.7494; 0.0142 0.7610 0.2504; 0.9873 0.4909 0.9998; 0.9859 0.4913 0.4995; 0.0181 0.2551 0.7455; 0.0203 0.2576 0.2488; 0.7667 0.9894 0.7542; 0.7679 0.9903 0.2492; 0.7377 0.7622 0.0065; 0.7308 0.7623 0.5030; 0.7681 0.4941 0.2467; 0.7313 0.2546 0.0038; 0.7362 0.2558 0.4973; 0.4835 0.9898 0.9985; 0.4852 0.9927 0.5047; 0.5115 0.7590 0.7460; 0.5160 0.7605 0.2497; 0.4835 0.4942 0.0005; 0.5128 0.2588 0.7500; 0.2638 0.9882 0.7509; 0.2612 0.9894 0.2451; 0.2318 0.7564 0.9973; 0.2321 0.7589 0.4983; 0.2670 0.4889 0.7489; 0.2679 0.4943 0.2508; 0.2306 0.2555 0.0002; 0.2362 0.2589 0.5013", "W": "0.7676 0.4881 0.7509; 0.5151 0.2624 0.2541", "O": "0.8629 0.8409 0.8686; 0.8792 0.8552 0.6247; 0.8679 0.8573 0.3776; 0.8704 0.8444 0.1333; 0.9284 0.5770 0.8071; 0.8097 0.5839 0.5834; 0.9314 0.5909 0.3216; 0.8148 0.5849 0.0654; 0.8540 0.3604 0.8681; 0.8845 0.3573 0.6258; 0.8635 0.3595 0.3750; 0.8856 0.3559 0.1218; 0.9252 0.0948 0.8033; 0.8119 0.0891 0.5654; 0.9291 0.0951 0.3235; 0.8062 0.0940 0.0780; 0.6176 0.8815 0.8755; 0.6303 0.9079 0.6268; 0.6175 0.8974 0.3763; 0.6295 0.8997 0.1246; 0.6897 0.6377 0.8123; 0.5706 0.6786 0.5749; 0.6820 0.6569 0.3247; 0.5704 0.6603 0.0688; 0.6203 0.4006 0.8714; 0.6515 0.3915 0.6351; 0.6120 0.3815 0.3633; 0.6298 0.3906 0.1272; 0.6739 0.1529 0.8325; 0.5643 0.1679 0.5673; 0.6748 0.1634 0.3128; 0.5567 0.1666 0.0831; 0.3673 0.8550 0.8756; 0.3820 0.8578 0.6262; 0.3671 0.8655 0.3743; 0.3858 0.8542 0.1230; 0.4350 0.5911 0.8215; 0.3065 0.5990 0.5815; 0.4275 0.5961 0.3035; 0.3146 0.5839 0.0641; 0.3700 0.3557 0.8803; 0.3744 0.3455 0.6311; 0.3725 0.3423 0.3647; 0.3925 0.3500 0.1310; 0.4328 0.0885 0.8177; 0.3160 0.0867 0.5645; 0.4418 0.1049 0.3108; 0.3161 0.0855 0.0657; 0.1253 0.8855 0.8672; 0.1301 0.8943 0.6230; 0.1138 0.8979 0.3739; 0.1403 0.8825 0.1303; 0.1732 0.6484 0.8248; 0.0583 0.6643 0.5655; 0.1808 0.6596 0.3217; 0.0609 0.6601 0.0685; 0.1122 0.3877 0.8754; 0.1313 0.3975 0.6241; 0.1200 0.3952 0.3761; 0.1368 0.4022 0.1242; 0.1825 0.1575 0.8205; 0.0677 0.1619 0.5672; 0.1866 0.1583 0.3209; 0.0738 0.1698 0.0798"}}, "notes_on_the_results": {"doubts": ["In every method the tetragonal cell has distorted with the cell's own period, and only 36 to 54% of the Hf and Zr that could have eight bonds keep them. That can halve its permittivity.", "The tetragonal phase's ions don't respond linearly to fields of ±1 MV/cm in r²SCAN+rVV10, so its linear values may hold only for much smaller ones.", "The methods disagree widely on the tetragonal phase's mean static permittivity: from 31.7 to 59.2."]}, "run_times": ["one phase's search with PET-MAD, and its r²SCAN+rVV10 relaxations in our DFT code, 6 runs (96 atoms): 173 to 534 s each on 8 vCPUs (AMD EPYC, Intel Xeon).", "r²SCAN+rVV10 relaxations and responses to fields and strains, for 3 phases, in our DFT code (96 atoms): 3,559 s on 16 vCPUs (AMD EPYC).", "the phases relaxed again in r²SCAN, in our DFT code, with steps from PET-MAD (96 atoms): 540 s on 8 vCPUs (Intel Xeon).", "r²SCAN relaxations and responses to fields and strains, for 3 phases, in our DFT code (96 atoms): 5,833 s on 16 vCPUs (Intel Xeon).", "the phases relaxed again in PBEsol, in our DFT code, with steps from PET-MAD (96 atoms): 481 s on 8 vCPUs (Intel Xeon).", "PBEsol relaxations and responses to fields and strains, for 3 phases, in our DFT code (96 atoms): 3,892 s on 16 vCPUs (Intel Xeon).", "the phases relaxed again in LDA, in our DFT code, with steps from PET-MAD (96 atoms): 231 s on 8 vCPUs (Intel Xeon).", "LDA relaxations and responses to fields and strains, for 3 phases, in our DFT code (96 atoms): 3,876 s on 16 vCPUs (Intel Xeon).", "HSE06 relaxations and responses to fields and strains, for 3 phases, in our DFT code (96 atoms): 532 s on one H100."]}